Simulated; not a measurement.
{"material": "amorphous Ge₂₅Te₄₀Se₃₅", "nominal_atomic_percent": {"Ge": 25.0, "Se": 35.0, "Te": 40.0}, "how_its_cells_were_made": "A learned potential (a NEP) cooled 6 melts of about 100 atoms (starting temperature 1200 K) at 0.7 K/ps, under 0.3 GPa, and another, PET-MAD, annealed them. VASP, in r²SCAN+rVV10 without spin, then relaxed each glass's atoms and volume at 0 K. The melts were cooled under a load, which was chosen to bring six trial glasses near their measured densities. So fast a quench leaves more disorder than a real glass has, and the composition may really crystallise or unmix.", "cell": "Number 5 of 6. One cell's values scatter about the glass's.", "atoms_in_the_cell": {"Ge": 25, "Se": 35, "Te": 40}, "structure": {"method": "A learned potential's quench, last relaxed in r²SCAN+rVV10 by our DFT code.", "cubic_cell_side_angstrom": 14.914, "positions_angstrom": {"Ge": [[7.55, 14.79, 10.24], [12.31, 12.47, 4.43], [5.97, 7.07, 7.46], [11.04, 13.73, 1.48], [5.96, 8.78, 5.74], [5.18, 12.19, 10.31], [14.55, 4.88, 1.79], [3.51, 9.54, 8.16], [12.3, 5.67, 4.45], [2.65, 2.65, 8.04], [10.86, 9.0, 12.92], [13.64, 14.43, 11.93], [12.11, 11.38, 10.58], [10.83, 5.96, 13.31], [14.81, 8.89, 8.95], [8.53, 11.38, 11.57], [2.21, 9.71, 0.76], [9.42, 7.72, 6.32], [14.34, 11.76, 1.61], [9.86, 1.72, 5.88], [8.81, 2.99, 8.94], [1.36, 13.55, 10.49], [3.07, 0.27, 6.09], [7.57, 5.83, 0.43], [2.38, 13.06, 3.1]], "Se": [[7.93, 2.81, 6.74], [14.77, 9.67, 0.59], [9.36, 10.66, 13.66], [0.97, 13.53, 1.26], [2.96, 10.97, 13.78], [8.09, 13.61, 12.23], [10.37, 2.49, 3.72], [10.9, 4.17, 8.83], [8.16, 9.45, 5.2], [8.22, 6.82, 8.2], [4.66, 3.83, 8.5], [11.53, 13.47, 11.49], [12.94, 9.89, 12.21], [9.94, 10.76, 9.73], [4.79, 7.89, 9.35], [3.13, 0.36, 8.46], [12.86, 4.95, 12.51], [3.07, 11.2, 9.77], [12.43, 12.21, 0.28], [12.36, 14.53, 3.29], [1.48, 8.85, 7.12], [6.48, 10.31, 11.06], [9.63, 0.88, 9.69], [14.5, 0.36, 9.92], [4.15, 14.64, 2.76], [8.51, 7.03, 2.26], [14.32, 11.25, 3.99], [4.73, 10.67, 6.46], [10.08, 5.61, 5.34], [9.96, 7.3, 11.52], [12.19, 5.08, 2.12], [0.36, 12.99, 12.72], [11.43, 7.71, 14.82], [13.15, 1.22, 13.55], [2.37, 2.54, 5.65]], "Te": [[2.35, 5.9, 9.7], [0.78, 5.83, 3.97], [3.84, 4.29, 12.5], [4.2, 14.02, 11.92], [11.58, 9.14, 6.72], [2.36, 2.11, 0.57], [5.65, 2.76, 13.96], [6.84, 7.59, 13.6], [5.33, 14.42, 5.03], [2.92, 7.21, 0.44], [12.76, 7.38, 8.51], [1.25, 13.5, 5.4], [4.57, 5.2, 6.27], [0.53, 6.12, 14.56], [9.31, 4.16, 14.33], [4.8, 7.44, 3.82], [13.76, 7.82, 4.54], [14.85, 2.3, 1.81], [7.93, 2.76, 2.81], [11.84, 13.22, 6.9], [12.04, 2.39, 7.37], [6.64, 13.2, 8.38], [10.71, 10.7, 3.4], [11.93, 2.71, 11.8], [5.95, 9.21, 0.82], [5.3, 11.58, 14.57], [3.05, 10.51, 3.1], [5.54, 4.36, 1.34], [1.75, 2.48, 12.75], [7.76, 0.54, 1.06], [7.39, 4.12, 10.66], [7.11, 5.9, 4.09], [14.14, 11.44, 8.88], [0.75, 3.53, 9.61], [13.89, 3.93, 5.62], [0.88, 7.75, 11.08], [8.88, 12.57, 2.37], [5.71, 1.58, 10.99], [9.37, 14.1, 6.13], [10.28, 0.72, 14.82]]}}, "density": {"method": "The volume that VASP's r²SCAN+rVV10 gave after the learned potential's quench.", "known_error": "It was about 4% under the measured density in 32 chalcogenide glasses and films.", "g_per_cm3": 4.85}, "thermal_conductivity": {"method": "Calculated by the harmonic theory of Allen and Feldman, in r²SCAN+rVV10 without spin, by our plane-wave PAW DFT code. That relaxed the cell's atoms again at its volume, to 0.003 eV/Å, and found its force constants by perturbation theory, at 300 eV and Γ. They were interpolated to 4×4×4 wavevectors, with the long-ranged forces of the Born charges. A mode's diffusivity sums its couplings to the others by the heat flux, and we gave that sum's delta function a Gaussian's standard deviation of 0.33 meV, which is four spacings of the lower half of the modes. The modes have Bose–Einstein statistics, and the structure is frozen at every temperature. Anharmonicity, the long free paths of sound waves, any electrons' heat and a film's interfaces are left out.", "known_error": "It usually reads low, and it failed its check on changes. For about 35 chalcogenide glasses and films at room temperature, it gave a median of about 0.75 of the measured value, and 0.6 to 1.15 for eight in ten. Most bulk selenides read about 0.7, as did Ge₂Sb₂Te₅, the best-measured film, while one laboratory's films and two Te-rich glasses mostly read high. It followed the changes among bulk Ge–Ga–Se glasses, but among like tellurides it did worse than assuming none. Other temperatures are unchecked, and many such glasses soften or crystallise below 600 K.", "at_300_k_w_per_m_k": 0.122, "along_x_y_and_z_at_300_k_w_per_m_k": [0.13, 0.132, 0.106], "by_temperature_w_per_m_k": {"100 K": 0.113, "150 K": 0.119, "200 K": 0.121, "250 K": 0.122, "300 K": 0.122, "400 K": 0.123, "500 K": 0.123, "600 K": 0.124}}, "dielectric_response": {"method": "Perturbation theory in r²SCAN+rVV10 by our DFT code, on one shifted k-point, with the ions' part from the harmonic modes at Γ. One soft mode can dominate that part in a cell.", "known_error": "These weren't checked against measurements, and defect levels in a quenched cell's gap can inflate them. In 99 chalcogenide cells the electronic constant was a median 6% above that of a method in VASP, and the static one 9%.", "electronic_dielectric_constant": 9.44, "static_dielectric_constant": 14.1, "mean_born_charges_e": {"Ge": 2.36, "Se": -1.46, "Te": -0.19}}, "run_times": ["r²SCAN+rVV10 relaxation, perturbation theory with a field and Allen–Feldman sums in our DFT code (100 atoms): 2,678 s on 16 vCPUs (AMD EPYC)."]}